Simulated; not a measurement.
{"material": "amorphous Si₆₉La₃₁ oxynitride with 25% N", "family": "silicate glasses and oxynitrides", "design": {"base": "Si", "second": "La", "second_percent": 31, "third": null, "third_percent": 0, "fourth": null, "fourth_percent": 0, "nitrogen": 25}, "nominal_atomic_percent": {"La": 11.74, "N": 15.53, "O": 46.59, "Si": 26.14}, "method": "One cell of this glass, which learned potentials quenched from the melt and DFT then relaxed. One cell's values scatter about the glass's. Springs kept the hot anions from pairing. So fast a quench leaves more disorder than a real glass has, and the composition may really crystallise or unmix. VASP then calculated the cells in r²SCAN+rVV10 at one k-point, without spin. A cell counts as relaxed if no force is over 0.15 eV/Å. A learned potential proposes how the ions follow a strain or a field, and directions in which it slides are pinned. That can leave one cell's modulus a fifth too high. The moduli are Voigt's averages, an upper bound. Neighbours are counted within 1.32 times the cation's usual distance to its three nearest anions, and their means are over the cations. The mean bond length averages each kind of bond's median. The formation energy is from the elements' crystals and molecules, whose runs had their own cutoff and k-meshes, with no correction. The electrons' responses are plain r²SCAN's. The spectrum is of independent electrons on a finer mesh, with the empty bands raised by HSE06's shift. Tauc's line is fitted where α is 30,000 to 200,000 per cm, and no gap is given where it ends well below the cells' lowest transitions. The index is at 633 nm, from ε∞ in a finite field, with that spectrum's dispersion.", "check_against_measurements": {"summary": "Against measurements on dense films and bulk glasses of oxides and oxynitrides, this method's mean error, and its root-mean-square error in a change, were: density 1% low and 5% (45 cases); Young's modulus 18% low and 21% (29 cases); index 1% high and 3% (34 cases); dielectric constant κ 3% low and 37% (76 cases); Tauc gap 13% low and 23% (31 cases, and 1 with no value). Over amorphous materials of all sorts, they were 1% high and 2% for 50 bond lengths, and 1% high and 13% for 53 coordination numbers. No formation energy or thermal conductivity was compared.", "properties": {"density": {"bar": "met", "least_change_taken_as_resolved": "12%"}, "Young's modulus": {"bar": "missed, with an error in a change of 21% (23% among films), against a bar of 11% and 64% for predicting no change", "least_change_taken_as_resolved": "26%"}, "refractive index": {"bar": "missed, with an error in a change of 4.1% among films, against a bar of 3.5% and 19% for predicting no change", "least_change_taken_as_resolved": "7%"}, "dielectric constant κ": {"bar": "missed, with an error in a change of 37% (45% among films), against a bar of 15% and 90% for predicting no change", "least_change_taken_as_resolved": "57%"}, "Tauc gap": {"bar": "missed, with an error in a change of 23%, against a bar of 9% and 39% for predicting no change", "least_change_taken_as_resolved": "26%"}, "mean bond length": {"bar": "missed, with an error in a change of 2.7% among films, against a bar of 2% and 22% for predicting no change", "least_change_taken_as_resolved": "4%"}, "mean coordination number": {"bar": "missed, with an error in a change of 13% (15% among films), against a bar of 10% and 69% for predicting no change", "least_change_taken_as_resolved": "17%"}}}, "known_limit": "In the comparison with measurements, five of nine films with much La or Zr had a calculated κ of 1.6 to 1.8 times the measured one, though two of LaLuO₃ had a third too little. So a rise in κ that comes from adding either may not be real.", "atoms_in_the_cell": {"La": 12, "N": 16, "O": 48, "Si": 27}, "density_g_per_cm3": 3.949, "youngs_modulus_gpa": 88.884, "mean_coordination": 4.846, "mean_bond_length_angstrom": 2.02, "formation_energy_ev_per_atom": -2.72, "bulk_modulus_gpa": 73.804, "shear_modulus_gpa": 34.205, "failures": [], "structure_from_the_learned_potential": {"cubic_cell_side_angstrom": 11.291, "positions_angstrom": {"La": [[4.116, 11.134, 1.771], [8.891, 0.643, 3.661], [7.017, 1.757, 10.935], [11.284, 7.507, 0.517], [7.38, 5.799, 1.652], [3.175, 6.452, 1.14], [2.229, 0.544, 4.925], [10.008, 5.4, 5.742], [1.438, 0.229, 9.704], [7.266, 5.084, 8.583], [6.898, 8.936, 6.452], [3.916, 4.65, 4.279]], "N": [[11.06, 4.343, 3.758], [0.02, 1.456, 3.981], [10.937, 9.998, 10.752], [10.055, 10.29, 7.962], [6.187, 10.767, 10.704], [9.41, 1.741, 7.898], [4.429, 8.847, 9.582], [9.408, 9.56, 3.464], [2.854, 5.007, 6.545], [10.847, 5.66, 10.316], [8.46, 10.123, 0.953], [9.423, 1.0, 10.653], [5.307, 4.069, 6.128], [0.727, 0.659, 6.952], [5.362, 8.064, 4.575], [0.64, 2.771, 1.479]], "O": [[5.186, 1.517, 3.518], [6.956, 1.907, 5.202], [0.084, 9.695, 5.43], [9.276, 6.044, 8.001], [3.513, 4.491, 11.289], [1.973, 9.67, 8.754], [4.624, 0.332, 8.684], [9.626, 7.612, 5.309], [6.687, 8.179, 11.051], [5.118, 6.342, 10.616], [7.525, 1.953, 2.071], [0.161, 2.423, 8.968], [7.34, 10.95, 7.602], [10.656, 0.293, 1.708], [2.673, 8.974, 4.798], [7.046, 8.288, 2.495], [9.21, 7.49, 1.626], [4.409, 8.825, 2.003], [5.927, 3.981, 2.787], [9.475, 0.104, 5.932], [2.169, 7.788, 10.72], [3.432, 11.04, 10.819], [4.724, 9.504, 6.615], [8.162, 5.61, 10.83], [7.989, 4.086, 6.437], [4.369, 10.714, 4.301], [9.795, 4.525, 1.254], [6.876, 10.786, 4.674], [2.665, 7.208, 8.168], [0.461, 5.794, 7.746], [10.772, 7.946, 9.124], [11.223, 3.162, 6.179], [6.34, 2.311, 7.771], [1.271, 7.012, 5.801], [4.579, 4.837, 8.688], [6.087, 3.887, 10.491], [6.446, 7.312, 8.477], [2.149, 2.911, 4.595], [0.45, 8.037, 3.577], [3.681, 2.595, 7.83], [5.272, 6.437, 2.381], [5.19, 1.914, 1.082], [9.135, 3.501, 9.997], [0.923, 5.594, 1.565], [1.954, 0.45, 2.449], [4.727, 0.998, 6.109], [8.48, 9.302, 9.711], [2.713, 6.589, 3.584]], "Si": [[0.552, 1.352, 2.313], [5.735, 0.624, 4.83], [0.068, 4.247, 2.025], [1.922, 6.241, 7.105], [4.049, 4.144, 7.293], [4.713, 10.524, 9.909], [2.753, 8.374, 9.302], [10.45, 8.691, 4.431], [5.671, 7.696, 9.842], [9.584, 4.815, 10.941], [4.719, 4.729, 10.314], [9.905, 11.019, 0.365], [8.811, 0.187, 7.479], [1.819, 7.626, 4.402], [0.492, 3.014, 4.524], [6.702, 3.117, 6.261], [9.875, 2.114, 9.524], [6.001, 2.435, 2.399], [11.079, 2.027, 7.349], [4.89, 1.509, 7.642], [10.641, 6.339, 8.819], [4.284, 9.229, 5.1], [7.423, 9.641, 10.922], [5.462, 7.99, 2.913], [10.909, 10.728, 6.561], [8.566, 8.883, 2.199], [10.079, 9.402, 9.389]]}}, "structure_relaxed_by_dft": {"cubic_cell_side_angstrom": 11.285, "positions_angstrom": {"La": [[4.112, 11.135, 1.768], [8.883, 0.662, 3.655], [6.996, 1.732, 10.885], [11.236, 7.527, 0.515], [7.334, 5.824, 1.612], [3.158, 6.441, 1.121], [2.214, 0.498, 4.921], [10.054, 5.401, 5.749], [1.442, 0.243, 9.7], [7.258, 5.07, 8.563], [6.884, 8.932, 6.461], [3.915, 4.631, 4.256]], "N": [[11.077, 4.34, 3.772], [0.029, 1.45, 3.982], [10.92, 9.977, 10.745], [10.017, 10.28, 7.95], [6.18, 10.739, 10.721], [9.413, 1.758, 7.904], [4.424, 8.833, 9.577], [9.401, 9.578, 3.468], [2.856, 5.0, 6.525], [10.836, 5.669, 10.322], [8.458, 10.103, 0.96], [9.402, 0.987, 10.639], [5.308, 4.063, 6.116], [0.73, 0.654, 6.964], [5.344, 8.054, 4.577], [0.633, 2.787, 1.504]], "O": [[5.181, 1.509, 3.498], [6.956, 1.912, 5.17], [0.074, 9.686, 5.438], [9.275, 6.028, 7.993], [3.513, 4.467, 0.007], [1.97, 9.674, 8.743], [4.674, 0.352, 8.703], [9.603, 7.6, 5.291], [6.676, 8.151, 11.056], [5.107, 6.321, 10.599], [7.523, 1.926, 2.065], [0.176, 2.427, 8.978], [7.319, 10.974, 7.603], [10.655, 0.302, 1.694], [2.658, 8.977, 4.797], [7.021, 8.299, 2.501], [9.195, 7.48, 1.668], [4.387, 8.829, 2.003], [5.935, 3.98, 2.782], [9.477, 0.135, 5.934], [2.161, 7.801, 10.722], [3.429, 11.028, 10.801], [4.712, 9.506, 6.619], [8.151, 5.603, 10.809], [8.001, 4.101, 6.395], [4.37, 10.705, 4.297], [9.781, 4.544, 1.272], [6.879, 10.778, 4.665], [2.661, 7.194, 8.172], [0.47, 5.774, 7.752], [10.769, 7.942, 9.093], [11.241, 3.164, 6.184], [6.365, 2.331, 7.748], [1.262, 7.002, 5.801], [4.576, 4.825, 8.678], [6.092, 3.873, 10.468], [6.449, 7.303, 8.468], [2.168, 2.878, 4.602], [0.439, 8.035, 3.576], [3.696, 2.586, 7.815], [5.244, 6.437, 2.377], [5.188, 1.918, 1.059], [9.139, 3.501, 10.005], [0.915, 5.617, 1.568], [1.952, 0.439, 2.435], [4.742, 0.986, 6.106], [8.472, 9.268, 9.716], [2.706, 6.587, 3.575]], "Si": [[0.551, 1.351, 2.316], [5.731, 0.62, 4.815], [0.064, 4.268, 2.04], [1.925, 6.226, 7.104], [4.05, 4.139, 7.276], [4.718, 10.506, 9.905], [2.751, 8.373, 9.293], [10.431, 8.696, 4.427], [5.663, 7.681, 9.835], [9.579, 4.816, 10.946], [4.713, 4.706, 10.303], [9.892, 11.007, 0.365], [8.795, 0.21, 7.479], [1.808, 7.619, 4.4], [0.51, 3.005, 4.526], [6.712, 3.127, 6.228], [9.877, 2.113, 9.529], [6.003, 2.433, 2.381], [11.087, 2.03, 7.352], [4.917, 1.509, 7.633], [10.637, 6.33, 8.818], [4.275, 9.218, 5.103], [7.419, 9.615, 10.931], [5.437, 7.988, 2.916], [10.898, 10.724, 6.57], [8.547, 8.884, 2.222], [10.069, 9.391, 9.375]]}}, "run_times": ["melt and quench on the learned potential PET-MAD-S 1.6 (with VASP's single points, to correct its pressure), 6 runs (100 to 103 atoms): 8,063 to 8,681 s each on 4 vCPUs (AMD EPYC).", "r²SCAN+rVV10 relaxation in VASP, 6 runs (100 to 103 atoms): 545 to 1,357 s each on 16 vCPUs (AMD EPYC, Intel Xeon).", "r²SCAN response to a field in VASP, 4 runs (103 atoms): 1,568 to 2,283 s each on 16 vCPUs (AMD EPYC, Intel Xeon).", "r²SCAN+rVV10 force constants in VASP, 4 runs (103 atoms): 837 to 1,593 s each on 16 vCPUs (AMD EPYC).", "r²SCAN+rVV10 elastic constants in VASP, 6 runs (100 to 103 atoms): 950 to 3,047 s each on 16 vCPUs (AMD EPYC).", "HSE06 levels in VASP, 4 runs (103 atoms): 201 to 342 s each on 16 vCPUs (AMD EPYC).", "r²SCAN optical spectrum in VASP, 4 runs (103 atoms): 750 to 1,220 s each on 16 vCPUs (AMD EPYC)."]}